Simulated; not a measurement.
{"formula": "CaPtSi", "space_group": "P2_13", "property": "Seebeck coefficient against doping and temperature", "of": {"carriers": "electrons"}, "method": {"name": "Boltzmann equation at a constant relaxation time, on HSE06's bands with spin–orbit coupling, as our own script fitted them to its levels and r²SCAN's", "program": "The DFT code and BoltzTraP2 26.3.1", "known_error": "In our tests on five undoped semimetals at 300 K, it had the wrong sign in two, and missed the measured coefficients by 8 to 79 μV/K, while it gave another, Fe₂VAl, a false gap of about 1 eV. In later tests with the DFT code on ScAs and WSi₂, whose bands overlap by over 1 eV, it had the right signs, and missed their small coefficients by up to 7 μV/K. Our only test on a doped crystal whose bands overlap by over 0.1 eV in r²SCAN was Cu₃SbSe₄, which is really a semiconductor, and there it missed measured coefficients by up to 370 μV/K."}, "notes": ["Each mass is that of one parabolic band with as many electrons and the same conductivity or Seebeck coefficient. Those are of the electrons alone, and count the undoped crystal's own among them.", "While one sign of carrier conducts, the coefficient depends on how the relaxation time changes with energy, and not on its length. The second set of values has scattering in proportion to the density of states, which in doped crystals missed measurements by more, nearly always falling short, and sometimes had the wrong sign. Among undoped semimetals it had the measured sign in CoSi, NbP, NbAs, TaAs and ScAs, but on r²SCAN's bands not in Fe₂VAl.", "Doping only moves the Fermi level in the static crystal's bands, which is crude at 10²¹ per cm³. Phonon drag and polarons are left out, and whether the crystal can be so doped or so heated isn't calculated."], "caution": "Some of these results are doubtful; see the notes after them.", "values": {"net_doping_per_cm3": [1e+18, 1e+19, 1e+20, 1e+21], "seebeck_coefficient_microvolt_per_K": {"300 K": [7, 7, 7, 7], "600 K": [14, 14, 14, 14], "900 K": [21, 21, 21, 20]}, "seebeck_coefficient_with_scattering_by_density_of_states_microvolt_per_K": {"300 K": [4, 4, 4, 9], "600 K": [9, 9, 9, 17], "900 K": [13, 13, 14, 25]}, "conductivity_over_relaxation_time_1e18_per_ohm_m_s": {"300 K": [160, 160, 160, 140], "600 K": [160, 160, 160, 140], "900 K": [160, 160, 160, 150]}, "undoped_seebeck_coefficient_microvolt_per_K": {"300 K": 7, "600 K": 14, "900 K": 21}, "undoped_seebeck_coefficient_with_scattering_by_density_of_states_microvolt_per_K": {"300 K": 4, "600 K": 9, "900 K": 13}, "undoped_conductivity_over_relaxation_time_1e18_per_ohm_m_s": {"300 K": 160, "600 K": 160, "900 K": 160}, "undoped_carriers_of_each_sign_per_cm3": {"300 K": 1.3e+21, "600 K": 1.3e+21, "900 K": 1.3e+21}, "fermi_level_above_the_conduction_band_bottom_eV": {"300 K": [0.7, 0.7, 0.71, 0.84], "600 K": [0.7, 0.7, 0.71, 0.84], "900 K": [0.7, 0.7, 0.71, 0.83]}, "conductivity_mass_in_electron_masses": {"300 K": [0.59, 0.59, 0.6, 0.7], "600 K": [0.6, 0.6, 0.61, 0.71], "900 K": [0.63, 0.63, 0.64, 0.74]}, "seebeck_mass_in_electron_masses": {"300 K": [0.41, 0.41, 0.41, 0.36], "600 K": [0.41, 0.41, 0.4, 0.37], "900 K": [0.41, 0.41, 0.41, 0.4]}, "overlap_of_these_bands_eV": 1.57}, "structure": {"cell": {"a": 6.345}, "sites": [["Ca", "4a", 0.124, 0.124, 0.124], ["Pt", "4a", 0.8295, 0.8295, 0.8295], ["Si", "4a", 0.4172, 0.4172, 0.4172]], "relaxed_in": "r²SCAN", "starting_structure": "a calculated one from the Materials Project"}, "ground_state": {"method": "r²SCAN", "program": "dft", "energy_above_hull_meV_per_atom": 0, "magnetic_order": "none"}, "notes_on_the_results": {"notes": ["The bands are r²SCAN's, corrected by a fit to HSE06's own levels at 46 k-points. Near the edges the fit misses a point that is left out of it by about 14 meV, on average.", "The bands have an overlap of 1.57 eV, against an overlap of 1.41 eV in r²SCAN with spin–orbit coupling. A narrow gap or an overlap can change much with the method, and these results with it.", "Within 0.3 eV of their bottom, the conduction bands have minima at Γ (one valley). Near the conduction band's bottom the fit misses one of HSE06's own levels by 32 meV, so a valley there may be only the fit's, and the electrons' masses and coefficients may be well off.", "BoltzTraP2 interpolated the bands from 627 k-points that symmetry leaves distinct, and misses further points in and around the overlap by about 3 meV.", "If the real crystal has a gap, even HSE06 may leave it too narrow or closed, since the structure was relaxed without one, which can move the bonds that set it.", "The undoped crystal's own electrons and holes change the coefficient by 10 μV/K or more up to 10²¹ per cm³ at 300 K, up to 10²¹ at 600 K and up to 10²¹ at 900 K, and the second set's often at heavier doping and lower temperature too. Those values, of which some even have their sign reversed, hang on the overlap, and on giving electrons and holes the same relaxation time.", "The undoped values hang on the overlap, and the coefficient above all on the assumption that electrons and holes have the same relaxation time.", "No doping that was calculated gives the coefficient the carriers' own sign, so they have no power factor.", "The remaining notes are on the crystal's structure and ground state.", "Only estimates put some other structures of this formula higher, so one may still be lower. They rest partly on a stored DFT result in the DFT code's r²SCAN+rVV10, shifted by a fit to the scale of the DFT code's r²SCAN, and partly on a structure that a learned potential relaxed, and DFT didn't."]}, "run_times": {"this_property": ["r²SCAN+SOC single point with band energies, 13 runs (12 atoms, 250 k-points): from 18 s (bands at 4 k-points) to 70 s (bands at 83 k-points) on 16 vCPUs (AMD EPYC), summing to 11 min.", "Gaussian-process model of a hybrid's correction to the bands, 4 runs: 1 to 2 s each on 4 vCPUs (Intel Xeon), summing to 7 s.", "HSE06+SOC single point with band energies, 4 runs (12 atoms, 3×3×3 k-mesh, light settings): from 7.5 min to 10 min (both of those: bands at 9 k-points) on 16 vCPUs (AMD EPYC), summing to 38 min.", "BoltzTraP2, band interpolation and Boltzmann transport (12 atoms, 24 bands, 627 irreducible k-points): 21 s on 4 vCPUs (Intel Xeon).", "BoltzTraP2, band interpolation and search for valleys (12 atoms, 24 bands, 627 irreducible k-points): 13 s on 4 vCPUs (Intel Xeon).", "Together these used 13 vCPU-hours."]}}